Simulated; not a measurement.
{"formula": "CaIr3P2", "space_group": "C2/m", "property": "relaxed structure and formation energy", "method": {"name": "r²SCAN", "program": "our DFT code", "known_error": "On compounds other than oxides and halides in our tests, it missed measured formation enthalpies by 0.06 eV per atom and volumes by 1.6% on average. Its competing phases and elements may have used any of our builds. Put on one zero, their energies agreed within 0.13 meV per atom in nine of ten, but about one magnetic run in fifty ended in another state."}, "notes": ["A learned potential took the relaxation's first steps, and DFT finished it. No distortion of lower symmetry was looked for, except any that an order of spins or orbitals brings, so the crystal may be unstable against one.", "The values with spin–orbit coupling rest on a further run, with no atom moved. All the others leave it out. In our tests on six compounds, our DFT code and VASP differed by 0.01 eV per atom on average in the coupling's effect on the formation energy.", "The hull is built from a list of measured and predicted phases of these elements, in the same method. Most of those were relaxed by a learned potential and then loosely by DFT, which in a few left the potential's cell as it was.", "In our tests the cohesive energies of 22 transition metals missed by 0.4 eV per atom on average, and a compound carries its elements' errors in proportion.", "The states at the Fermi level are averaged over about 0.1 eV.", "A label such as Ca1 counts that element's sites, in the structure's order.", "The formation energy is relative to fcc Ca, fcc Ir and black P (measured enthalpies usually start from red P or else from white P, which lies higher).", "Our list of phases has no other structure of this formula, so none was compared."], "values": {"formation_energy_eV_per_atom": -0.813, "energy_above_hull_meV_per_atom": 46, "cohesive_energy_eV_per_atom": 5.85, "band_gap_eV": 0.0, "states_at_fermi_level_per_eV_per_atom": 0.3, "unenhanced_sommerfeld_coefficient_mJ_per_K2_per_mol_of_atoms": 0.71, "density_g_per_cm3": 11.99, "volume_Å3_per_atom": 15.67, "magnetic_order": "none", "formation_energy_with_spin_orbit_eV_per_atom": -0.787, "band_gap_with_spin_orbit_eV": 0.0, "states_at_fermi_level_with_spin_orbit_per_eV_per_atom": 0.32, "dimensions_of_bonding": 3, "is_polar": false, "nearest_neighbours_Å": {"Ir–P": 2.27, "Ca–P": 2.93, "Ca–Ir": 2.94}, "neighbours": {"Ca1": "10 Ir (2 at 2.94, 4 at 3.12 and 4 at 3.54 Å) and 6 P (2 at 3.02 and 4 at 3.10 Å) [CaP₆ octahedron, angles 77 to 103°]", "Ca2": "6 P (2 at 2.93, 2 at 3.00 and 2 at 3.06 Å) and 6 Ir at 2.98 to 3.16 Å [CaP₆ trigonal prism]", "Ir1": "4 P (2 at 2.32 and 2 at 2.60 Å) and 4 Ir at 2.82 Å", "Ir2": "4 P (2 at 2.33 and 2 at 2.61 Å), 5 Ir (1 at 2.79, 2 at 2.82 and 2 at 2.83 Å) and 2 Ca at 2.94 and 2.98 Å", "Ir3": "4 P (1 at 2.27, 1 at 2.45 and 2 at 2.49 Å) and 5 Ir (2 at 2.72, 2 at 2.75 and 1 at 2.79 Å) [IrP₄ tetrahedron, uneven bonds, angles 102 to 119°]", "Ir4": "4 P (1 at 2.28, 1 at 2.32 and 2 at 2.61 Å, the nearest two 115° apart), 3 Ir (1 at 2.81 and 2 at 2.92 Å) and 4 Ca (2 at 3.11 and 2 at 3.54 Å) [IrP₄ tetrahedron, uneven bonds, angles 96 to 115°]", "Ir5": "4 P (1 at 2.32, 2 at 2.41 and 1 at 2.76 Å), 5 Ir (2 at 2.75, 1 at 2.81 and 2 at 2.83 Å) and 3 Ca (2 at 3.12 and 1 at 3.16 Å)", "P1": "6 Ir at 2.32 to 2.61 Å and 3 Ca (1 at 3.02 and 2 at 3.06 Å)", "P2": "7 Ir at 2.27 to 2.61 Å and 2 Ca at 3.00 Å", "P3": "5 Ir at 2.28 to 2.76 Å and 4 Ca (2 at 2.93 and 2 at 3.10 Å)"}, "shortest_distances_of_other_pairs_Å": {"Ca–Ca": 3.88}, "lowest_mixture_of_other_formulas": [{"formula": "Ca4Ir8P7", "space_group": "P2_1/m", "share_of_atoms": 0.487, "formation_energy_eV_per_atom": -1.003, "structure_is_from": "the Materials Project"}, {"formula": "Ca5Ir19P12", "space_group": "P-62m", "share_of_atoms": 0.462, "formation_energy_eV_per_atom": -0.801, "structure_is_from": "the Materials Project"}, {"formula": "Ir", "share_of_atoms": 0.051}], "energy_above_that_mixture_meV_per_atom": 46}, "structure": {"cell": {"a": 15.644, "b": 3.884, "c": 9.717, "beta": 107.16}, "sites": [["Ca", "2a", 0, 0, 0], ["Ca", "4i", 0.1563, 0, 0.6931], ["Ir", "2d", 0, 0.5, 0.5], ["Ir", "4i", 0.0355, 0, 0.314], ["Ir", "4i", 0.222, 0, 0.3988], ["Ir", "4i", 0.3221, 0, 0.049], ["Ir", "4i", 0.3674, 0, 0.7899], ["P", "4i", 0.2, 0, 0.138], ["P", "4i", 0.3635, 0, 0.5495], ["P", "4i", 0.4581, 0, 0.2206]], "relaxed_in": "r²SCAN", "before_relaxation": {"source": "a calculated one from the Alexandria database", "space_group": "C2/m", "cell": {"a": 15.766, "b": 3.911, "c": 9.781, "beta": 107.22}, "sites": [["Ca", "2a", 0, 0, 0], ["Ca", "4i", 0.1568, 0, 0.6937], ["Ir", "2d", 0, 0.5, 0.5], ["Ir", "4i", 0.0355, 0, 0.3146], ["Ir", "4i", 0.2217, 0, 0.3982], ["Ir", "4i", 0.3219, 0, 0.0482], ["Ir", "4i", 0.3683, 0, 0.7904], ["P", "4i", 0.1992, 0, 0.1368], ["P", "4i", 0.3635, 0, 0.5494], ["P", "4i", 0.4582, 0, 0.2207]]}}, "notes_on_the_results": {"notes": ["Through its 6 P, Ca1 shares edges with 4 Ca and 10 Ir, and corners with 8 Ca (Ca–P–Ca 138 to 152°) and 12 Ir. Through its 6 P, Ca2 shares faces with 2 Ca, edges with 1 Ca and 11 Ir, and corners with 4 Ca (Ca–P–Ca 138 to 152°) and 14 Ir. Through its 4 P, each Ir shares edges with 3 to 5 Ca and 3 to 7 Ir, and corners with 3 to 6 Ca and 6 to 13 Ir (Ir–P–Ir 96 to 145°).", "No lower state came from starting with parallel or opposed spins."]}, "run_times": {"relaxation_and_ground_state": ["The learned potential PET-MAD, first guess at the structure, which DFT may not use (18 atoms): 14 s on 4 vCPUs (AMD EPYC).", "Our DFT code, r²SCAN single point (18 atoms, 36 k-points, spin-polarised): 28 s on 4 vCPUs (Intel Xeon).", "Our DFT code, r²SCAN single point, 12 runs: from 5 s (18 atoms, 120 k-points, light settings) to 60 s (36 atoms, 60 k-points, spin-polarised, light settings) on 16 vCPUs, summing to 4.2 min.", "Our DFT code, r²SCAN relaxation (18 atoms, 144 k-points, 7 steps): 15 s on 16 vCPUs (AMD EPYC).", "Our DFT code, r²SCAN single point with band energies (18 atoms, 180 k-points, bands at 277 k-points): 45 s on 16 vCPUs (Intel Xeon).", "Our DFT code, r²SCAN single point with density of states (18 atoms, 60 k-points, 480-point k-mesh for the density of states): 15 s on 16 vCPUs (AMD EPYC).", "Our DFT code, r²SCAN+SOC single point with density of states (18 atoms, 60 k-points, 480-point k-mesh for the density of states): 44 s on 16 vCPUs (AMD EPYC).", "Together these used 1.7 vCPU-hours."]}}